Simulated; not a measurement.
{"formula": "Ti3CTe", "space_group": "Cmcm", "property": "Bader charges", "method": {"name": "r²SCAN, with Bader's analysis of the density", "program": "our DFT code", "known_error": "In our tests on over 100 crystals, our DFT code's and VASP's mean charges of an element differed by 0.01 e in the median, and by about 0.3 e at most, in perchlorates, where our DFT code's match a calculation with all the electrons."}, "notes": ["A Bader charge is not an oxidation state: in a salt it's usually smaller, and in an alloy it also counts how the atoms share the space.", "Our own script averages the atoms' charges, and gives any maximum of the density on a bond between two like atoms of a non-metal or metalloid to those atoms.", "Electrons between the atoms, as in an electride, count as an atom's unless the density has a maximum there.", "The values leave out spin–orbit coupling."], "values": {"mean_charges_e": {"Ti": 1.24, "C": -2.2, "Te": -1.52}, "mean_basin_volumes_Å3": {"Ti": 11.3, "C": 14.3, "Te": 28.7}}, "structure": {"cell": {"a": 3.358, "b": 11.088, "c": 8.246}, "sites": [["Ti", "4c", 0, 0.0421, 0.25], ["Ti", "8f", 0, 0.3821, 0.0473], ["C", "4a", 0, 0, 0], ["Te", "4c", 0, 0.7442, 0.25]], "relaxed_in": "r²SCAN", "starting_structure": "a calculated one from the Alexandria database"}, "ground_state": {"method": "r²SCAN", "program": "our DFT code", "energy_above_hull_meV_per_atom": 37, "magnetic_order": "none"}, "run_times": {"this_property": ["Our DFT code, r²SCAN single point with Bader charges (10 atoms, 600 k-points): 33 s on 4 vCPUs (AMD EPYC)."]}}